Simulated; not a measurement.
{"formula": "MnPd4Al3", "space_group": "R-3m", "property": "magnetic ground state among collinear orders", "method": {"name": "r²SCAN", "program": "dft", "known_error": "On metals of V to Ni other than oxides and halides in our tests, it told rightly whether a magnet has a net moment or is an antiferromagnet in 82 of 96, made strong magnets' net moments 14% too large on average, and gave moments to 13 of 22 that have no magnetic order. Its competing phases and elements may have used one too. Put on one zero, their energies agreed within 0.13 meV per atom in nine of ten, but about one magnetic run in fifty ended in another state."}, "notes": ["The moments are spins alone, and a site's is that within a sphere whose radius is about 0.4 of its atom's shortest bond.", "A label such as Pd2 counts that element's sites, in the structure's order.", "Moments that are too large can reverse the polarisation's sign, as they do in iron.", "In our tests r²SCAN made most magnetic metals' net moments too large, a few by over half. A weak moment can be several times too large, and even a large one may not be real."], "caution": "Some of these results are doubtful; see the notes after them.", "values": {"magnetic_order": "ferromagnetic", "kind_of_order_is_decided_in_this_method": true, "net_moment_μB_per_formula_unit": 4.41, "magnetisation_T": 0.45, "site_moments_μB": {"Mn": 4.12, "Pd2": 0.12}, "spin_polarisation_at_fermi_level_percent": -12, "list_of_orders": [{"order": "spins opposed in none of the Mn–Mn pairs at 4.33 Å and all at 7.51 Å", "energy_meV_per_magnetic_atom": -7.3}, {"order": "spins opposed in 2/3 of the Mn–Mn pairs at 4.33 Å and 1/3 at 7.51 Å", "energy_meV_per_magnetic_atom": -1.7}, {"order": "parallel spins", "energy_meV_per_magnetic_atom": 0}, {"order": "spins opposed in 2/3 of the Mn–Mn pairs at 4.33 Å and 2/3 at 7.51 Å", "energy_meV_per_magnetic_atom": 3.6}]}, "structure": {"cell": {"a": 4.334, "c": 21.242}, "sites": [["Mn", "3a", 0, 0, 0], ["Pd", "6c", 0, 0, 0.1278], ["Pd", "6c", 0, 0, 0.3782], ["Al", "3b", 0, 0, 0.5], ["Al", "6c", 0, 0, 0.2516]], "relaxed_in": "r²SCAN", "starting_structure": "a calculated one from the Alexandria database"}, "ground_state": {"method": "r²SCAN", "program": "dft", "energy_above_hull_meV_per_atom": 19}, "notes_on_the_results": {"notes": ["By their coarse meshes of k-points, the list's energies can be several meV off.", "The polarisation is averaged over about 0.1 eV, and is negative since it favours the minority spin.", "This is the lowest state found from four collinear starts. The list's distances and energies, per Mn, are from rougher runs with fewer k-points, on the structure relaxed from parallel spins. With the full k-points, and relaxed only where that promised a gain, the best other state lies 7.6 meV per Mn higher."]}}